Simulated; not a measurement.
{"step": "Mo(NH2)Cp2* → MoCp2* + NH2*", "abbreviations": {"Cp": "cyclopentadienyl, C5H5"}, "face": "β-Mo₂N(001)", "about": "Part of a network of reactions for the thermal atomic layer deposition of Mo2N on itself. The slab was cut from the crystal at rev-vdW-DF2's lattice (a = 4.244, c = 7.987 Å), and is 10.3 Å thick, with its lowest 67% of atoms held and Mo and N outermost. In rev-vdW-DF2 it had the lowest surface energy of 12 endings with the film's own formula, of 8 low-index faces that aren't polar, each in its smallest cell. In rev-vdW-DF2's tests of this slab with Cl, CO and an adatom, a finer k-mesh than the energies' moved an energy of adsorption by up to 0.03 eV (1.3%), a wider cell (where the site was the same) by 0.01 eV (0.4%), and more held layers by 0.01 eV (0.6%), where the percentages are of those energies' mean size. In rev-vdW-DF2 3.5% of the bulk crystal's phonon modes are imaginary, down to 125i cm⁻¹, so it may distort, though this slab didn't. By that functional's static energies this ending would take up more N wherever the film is stable, so a lone fragment here binds to a face that would probably be partly covered. Vibrations are taken on a rigid slab, so by the reduced mass the stretch of a bond to one of its N, other than H's, can be a quarter or more too low. The film is taken to be this form of the crystal, though it may grow in another, or be amorphous.", "method": "Plane-wave PAW DFT in our DFT code. rev-vdW-DF2 made the structures and vibrations, from starts that learned potentials proposed, and r²SCAN+rVV10, optB88-vdW and RPBE are single points on those structures. optB88-vdW is close kin to rev-vdW-DF2, so their agreement shows little, and RPBE has no dispersion, so it binds large fragments too weakly. A star marks what is adsorbed. Each fragment is alone in its cell on a clean face, where a film that grows is crowded and rough. Energies are electronic, with no zero-point energy unless they say so. The slab is Mo108N54, with its lowest 108 atoms held, in a cell of 1.62 nm² by 27.5 Å, with a dipole correction. Its k-mesh is 2×2 shifted for structures and 2×2 shifted for energies, which are extrapolated from a Gaussian smearing of 0.2 eV. Each energy had a search for lower electronic states. rev-vdW-DF2's also tested for a magnet, and the other methods have spin only where it found one. Wavenumbers are with the slab held still, so by the reduced mass the stretch of a bond to one of its atoms is too low, by up to about half where that atom is much the lighter. Reactants and products are each at their lowest found, and apart, from runs that aren't among those timed here. Atoms count as bonded within 1.22 times the sum of their covalent radii plus 0.1 Å, and hollows of different stacking aren't told apart.", "search": "The learned potential PET-MAD began 18 scans and 40 guesses with the bonds half made, and refined the lowest, which it also tried at 24 other places. Another learned potential climbed from 32 copies of the lowest tops. DFT tried 4 of the lowest paths, and a lower one may exist. Moves between sites and conformers are taken to be faster than the step. One calculator jumped between all these structures, which is the likely cause of any warning on its trajectory's energy.", "known_errors": ["Against 15 barriers of small molecules on Ru, Rh, Ir and NiAl, derived from measurements (three are those of functionals that match molecular beams, one of them RPBE), the mean absolute error was 0.41 eV (46% of the mean size) in rev-vdW-DF2, 0.50 (55%) in r²SCAN+rVV10, 0.35 (39%) in optB88-vdW and 0.16 (18%) in RPBE. On average rev-vdW-DF2 put the 7 from the gas 0.56 eV (77%) too low, the 5 splittings on the surface 0.29 eV (31%) too low and the 3 recombinations 0.28 eV (22%) too high. In rev-vdW-DF2, 29 differences between them of over 0.2 eV (0.87 on average) were 58% off, and 86% had the right sign. So rev-vdW-DF2 missed our pass mark (0.2 eV and 25%, with differences under 50% off and 85% right in sign). RPBE met it. Trends between faces are barely tested. No measured case had a halogen, a precursor or a large ligand, or was on Mo or a silicide.", "In all 26 whole reactions that were checked against tabulated enthalpies (of metal halides, carbonyls and RuO₄), all four methods put the way from the gaseous precursor to the film too far uphill, by a mean 1.6 to 1.9 eV a molecule (47% to 57% of the mean size). Their spread doesn't show this error, and how it's shared among the steps is unknown.", "A random 162 steps were searched again on PET-MAD alone, about three times as hard and from another seed. In rev-vdW-DF2 its top was over 0.1 eV lower (about 14% of a typical barrier) in 24, and that much higher in 11. Only 10 of the lower ones were converged saddles that lead to the products, and those were at most 0.5 eV lower.", "As a test of the program alone, VASP made r²SCAN+rVV10 single points on the same structures for 1099 steps of smaller fragments without spin. Its barriers differed from our DFT code's by a mean 0.004 eV (0.6% of their mean size), and by at most 0.03."], "outcome": "The top is a saddle that was converged on DFT's forces, with a negative curvature along its mode. DFT relaxations from its two sides gave the structures before and after it. Those could stop at 0.05 eV/Å, so either may be a shelf and no true minimum.", "top_above_the_reactants_eV": {"rev-vdW-DF2": 0.5, "r²SCAN+rVV10": 0.49, "optB88-vdW": 0.49, "RPBE": 0.54, "range": "0.05 eV, 10% of their mean size (0.01 eV without RPBE)"}, "reaction_energy_eV": {"rev-vdW-DF2": -0.27, "r²SCAN+rVV10": -0.33, "optB88-vdW": -0.26, "RPBE": -0.32, "range": "0.07 eV, 24% of their mean size (0.07 eV without RPBE)", "signs": "agree"}, "rates": {"about": "By transition-state theory, at kT/h over the highest in free energy of the top and the two sides, with no tunnelling, diffusion or count of equivalent paths. Where two fragments meet, a constant is per site, and is to be multiplied by both coverages. The adsorbate's atoms vibrate harmonically on a rigid slab, with imaginary modes and those under 50 cm⁻¹ raised to that, which understates the entropy of what is loosely bound.", "°C": [200, 300, 400], "forward": {"rev-vdW-DF2_zero_point_change_to_the_top_eV": -0.07, "rev-vdW-DF2_prefactor_over_the_top_at_300_°C_per_s": "9.4e+12", "log10_rate_constant_per_s": {"rev-vdW-DF2": [8.3, 9.2, 9.8], "r²SCAN+rVV10": [8.4, 9.3, 9.9], "optB88-vdW": [8.4, 9.2, 9.8], "RPBE": [7.9, 8.8, 9.5], "range": [0.5, 0.5, 0.4], "range_without_RPBE": [0.1, 0.1, 0.1]}}, "backward": {"rev-vdW-DF2_zero_point_change_to_the_top_eV": -0.05, "rev-vdW-DF2_prefactor_over_the_top_at_300_°C_per_s": "7.3e+12", "log10_rate_constant_per_s": {"rev-vdW-DF2": [5.2, 6.6, 7.5], "r²SCAN+rVV10": [4.6, 6.1, 7.2], "optB88-vdW": [5.4, 6.7, 7.7], "RPBE": [4.2, 5.7, 6.8], "range": [1.2, 1.0, 0.9], "range_without_RPBE": [0.8, 0.6, 0.5]}}}, "in_rev-vdW-DF2": {"apart": {"Mo(NH2)Cp2*": "Mo to 3 Mo and 1 N; C to 1 Mo (×2); C to 2 Mo (×2); H to 1 Mo (×2); N to 1 Mo", "MoCp2*": "Mo to 4 Mo and 1 N; C to 2 Mo (×2); H to 1 Mo (×2); C to 1 Mo (×2)", "NH2*": "N to 2 Mo"}, "along_the_path": {"before": {"eV_against_the_top_on_the_structures_mesh": -0.52, "parting_Mo1–N22_Å": 2.16, "bonded": "Mo to 3 Mo and 1 N; C to 1 Mo (×2); C to 2 Mo (×2); H to 1 Mo (×2); N to 1 Mo"}, "top": {"eV_against_the_top_on_the_structures_mesh": 0.0, "parting_Mo1–N22_Å": 2.69, "bonded": "Mo to 3 Mo and 1 N; C to 1 Mo (×2); C to 2 Mo (×2); H to 1 Mo (×2); N to 1 Mo"}, "after": {"eV_against_the_top_on_the_structures_mesh": -0.43, "parting_Mo1–N22_Å": 3.42, "bonded": "Mo to 3 Mo and 1 N; C to 1 Mo (×2); C to 2 Mo (×2); H to 1 Mo (×2); N to 2 Mo"}}, "at_the_top": {"bonds_to_the_slab_Å": {"Mo1–N(s)": [2.08], "Mo1–Mo(s)": [2.62, 2.78, 3.45], "C14–Mo(s)": [2.33], "C16–Mo(s)": [2.29, 2.38], "H17–Mo(s)": [2.1], "C18–Mo(s)": [2.26, 2.36], "H19–Mo(s)": [2.07], "C20–Mo(s)": [2.27], "N22–Mo(s)": [2.12]}, "own_bonds_Å": {"Mo1–C2": 2.37, "Mo1–C4": 2.31, "C2–C4": 1.42, "Mo1–C6": 2.29, "C4–C6": 1.43, "Mo1–C8": 2.34, "C6–C8": 1.43, "Mo1–C10": 2.4, "C2–C10": 1.42, "C8–C10": 1.42, "Mo1–C12": 2.23, "C12–C14": 1.49, "C14–C16": 1.46, "C16–H17": 1.14, "C16–C18": 1.48, "C18–H19": 1.15, "C12–C20": 1.5, "C18–C20": 1.46}, "bader_charge_e": -1.0, "bader_charges_e": {"Mo1": 1.06, "C2": -0.12, "C4": -0.12, "C6": -0.14, "C8": -0.13, "C10": -0.1, "C12": -0.2, "C14": -0.22, "C16": -0.27, "C18": -0.28, "C20": -0.21, "N22": -1.18}, "work_function_eV": {"clean": 4.16, "with_it": 3.51}, "d_band_centre_of_the_bonded_atoms_when_clean_eV": -0.31, "largest_move_of_a_slab_atom_Å": 0.2, "wavenumbers_cm-1": "269i 54 63 77 140 149 175 195 229 248 276 292 319 329 344 351 378 452 495 552 558 561 577 596 629 714 738 764 765 772 793 802 808 814 850 862 881 902 912 945 958 969 995 1018 1022 1048 1053 1078 1107 1145 1214 1225 1226 1259 1290 1348 1358 1396 1407 1463 2409 2507 2940 2999 3025 3077 3129 3136 3144 3151 3375 3495", "structure_Å": "Mo1 0.00 0.00 1.86; C2 0.41 -2.00 3.05; H3 1.22 -2.69 2.83; C4 0.46 -0.89 3.94; H5 1.34 -0.55 4.48; C6 -0.83 -0.29 3.97; H7 -1.12 0.59 4.55; C8 -1.69 -1.03 3.10; H9 -2.75 -0.87 2.93; C10 -0.92 -2.11 2.56; H11 -1.32 -2.97 2.02; C12 1.25 1.67 2.63; H13 1.11 1.67 3.72; C14 2.62 1.29 2.18; H15 3.22 0.57 2.75; C16 3.22 2.43 1.49; H17 4.31 2.67 1.75; C18 2.21 3.51 1.42; H19 2.50 4.57 1.77; C20 0.97 3.00 2.00; H21 0.30 3.70 2.51; N22 -1.96 1.83 1.65; H23 -1.41 2.63 1.97; H24 -2.68 1.59 2.35; Mo(s) 0.54 -1.35 -0.32; N(s) 0.49 0.84 0.01; Mo(s) -1.73 0.78 -0.17; Mo(s) 2.70 0.86 -0.11; Mo(s) 4.72 2.85 -0.30; Mo(s) 0.64 2.95 -0.24; Mo(s) 2.67 4.95 -0.26"}}, "notes": ["Whatever has over nine atoms other than H is in a wider cell than the rest. Each energy is taken against its own cell's clean slab."], "doubts": ["Some of these results are doubtful; see the notes after them."], "notes_on_the_results": {"doubts": ["Mo(NH2)Cp2* has a ring that lies on the slab, and holds its Mo by only one carbon, so it's well on the way to splitting.", "MoCp2* has a ring that lies on the slab, and holds its Mo by only one carbon, so it's well on the way to splitting."]}, "run_times": ["a search for a fragment's poses with the learned potential PET-MAD (186 atoms): 2,774 s on 16 vCPUs (Intel Xeon).", "a search for a step's saddles with the learned potential PET-MAD (186 atoms): 1,038 s on 16 vCPUs (AMD EPYC).", "rev-vdW-DF2 search for a saddle and its ends in our DFT code, with the learned potential PET-MAD choosing the steps, 2 runs (186 atoms): 1,798 to 5,426 s each on 16 vCPUs (AMD EPYC, Intel Xeon).", "rev-vdW-DF2 relaxation of a slab in our DFT code (162 atoms): 446 s on 16 vCPUs (Intel Xeon).", "rev-vdW-DF2 single point on a slab in our DFT code, with a search for lower electronic states, 3 runs (162 to 186 atoms): 73 to 807 s each on 16 vCPUs (AMD EPYC, Intel Xeon).", "r²SCAN+rVV10 single point on a slab in our DFT code, with a search for lower electronic states, 2 runs (162 to 186 atoms): 229 to 614 s each on 16 vCPUs (AMD EPYC, Intel Xeon).", "optB88-vdW single point on a slab in our DFT code, with a search for lower electronic states, 2 runs (162 to 186 atoms): 88 to 137 s each on 16 vCPUs (Intel Xeon).", "RPBE single point on a slab in our DFT code, with a search for lower electronic states, 2 runs (162 to 186 atoms): 68 to 221 s each on 16 vCPUs (AMD EPYC, Intel Xeon).", "searches for saddles and their ends with a learned potential, and not DFT (186 atoms): 39 s on one shared H100.", "rev-vdW-DF2 force constants of an adsorbate by finite differences in our DFT code, 4 runs (186 atoms): 1,612 to 4,016 s each on 16 vCPUs (AMD EPYC, Intel Xeon)."]}